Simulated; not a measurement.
{"formula": "Rb2CeBr4Cl2", "space_group": "C2/m", "property": "Bader charges", "method": {"name": "r²SCAN+rVV10, with Bader's analysis of the density", "program": "our DFT code", "known_error": "In our tests on over 100 crystals, our DFT code's and VASP's mean charges of an element differed by 0.01 e in the median, and by about 0.3 e at most, in perchlorates, where our DFT code's match a calculation with all the electrons."}, "notes": ["A Bader charge is not an oxidation state: in a salt it's usually smaller, and in an alloy it also counts how the atoms share the space.", "Our own script averages the atoms' charges, and gives any maximum of the density on a bond between two like atoms of a non-metal or metalloid to those atoms.", "The remaining notes are on the crystal's structure and ground state.", "The gap of a halide in r²SCAN+rVV10 is typically 25 to 35% too narrow, by our tests."], "structure": {"cell": {"a": 12.725, "b": 7.667, "c": 6.165, "beta": 95.27}, "sites": [["Rb", "4i", 0.3384, 0, 0.7243], ["Ce", "2a", 0, 0, 0], ["Br", "8j", 0.0981, 0.2605, 0.7773], ["Cl", "4i", 0.1606, 0, 0.2911]], "relaxed_in": "r²SCAN+rVV10", "starting_structure": "a calculated one from the Alexandria database"}, "values": {"mean_charges_e": {"Rb": 0.88, "Ce": 2.09, "Br": -0.63, "Cl": -0.66}, "mean_basin_volumes_Å3": {"Rb": 29.4, "Ce": 18.1, "Br": 39.1, "Cl": 33.0}}, "ground_state": {"method": "r²SCAN+rVV10", "program": "our DFT code", "energy_above_hull_meV_per_atom": 4, "magnetic_order": "none"}, "run_times": {"this_property": ["Our DFT code, r²SCAN+rVV10 single point with Bader charges (9 atoms, 126 k-points): 39 s on 4 vCPUs (AMD EPYC)."]}}